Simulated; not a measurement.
{"formula": "Cr3Pd12Cu", "space_group": "P4/mmm", "property": "magnetic moments under pressure", "method": {"name": "r²SCAN, from cells of slightly less and more volume with the shape and atoms relaxed, at 0 K", "program": "dft", "known_error": "In our tests of r²SCAN on three strongly magnetic metals, the net moment's fall with pressure was within 12% of the measured one in two of them, but three times too small in YFe₂, and in 29 crystals whose d ln m/d ln V was 1 or more, another meta-GGA found no magnetic order in half, and typically differed by a factor of two in the rest."}, "notes": ["The remaining notes are on the crystal's structure and ground state.", "r²SCAN puts the magnetic metals Cr, Fe and Co too low in energy beside many of their compounds, so one that has been made can seem unstable, most of all where that element is among its competing phases.", "r²SCAN can give a metal moments that are too large, or that the real one lacks, and can choose the wrong order."], "structure": {"cell": {"a": 3.882, "c": 15.496}, "sites": [["Cr", "1a", 0, 0, 0], ["Cr", "2g", 0, 0, 0.2528], ["Pd", "1c", 0.5, 0.5, 0], ["Pd", "1d", 0.5, 0.5, 0.5], ["Pd", "2h", 0.5, 0.5, 0.2519], ["Pd", "4i", 0, 0.5, 0.1264], ["Pd", "4i", 0, 0.5, 0.3772], ["Cu", "1b", 0, 0, 0.5]], "relaxed_in": "r²SCAN", "starting_structure": "a calculated one from the Alexandria database"}, "values": {"log_moment_slope_with_log_volume": 0.58, "hydrostatic_bulk_modulus_GPa": 170}, "ground_state": {"method": "r²SCAN", "program": "dft", "energy_above_hull_meV_per_atom": 4, "magnetic_order": "antiferromagnetic"}, "notes_on_the_results": {"notes": ["With 2% less and more volume (steps of 0.02 in ln V), and the shape and atoms relaxed, in the same magnetic order, the pressure changes by +3.59 and −3.22 GPa, which is a bulk modulus of 170 GPa. Each 1% of volume changes a by 0.33% and c by 0.33%.", "The integral of the spin density's size, which is 0.74 μB per atom, changes by −1.17% when squeezed and by +1.14% when stretched, so d ln m/d ln V is 0.58."]}, "run_times": {"this_property": ["r²SCAN relaxation in a fixed cell, 7 runs (32 atoms, 243 k-points, spin-polarised): from 75 s (1 step) to 3.3 min (3 steps) on 16 vCPUs (Intel Xeon), summing to 16 min."]}}